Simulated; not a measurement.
{"formula": "Rb2LiRuBr6", "space_group": "C2/m", "property": "Bader charges", "method": {"name": "r²SCAN+rVV10, with Bader's analysis of the density", "program": "our DFT code", "known_error": "In our tests on over 100 crystals, our DFT code's and VASP's mean charges of an element differed by 0.01 e in the median, and by about 0.3 e at most, in perchlorates, where our DFT code's match a calculation with all the electrons."}, "notes": ["A Bader charge is not an oxidation state: in a salt it's usually smaller, and in an alloy it also counts how the atoms share the space.", "Our own script averages the atoms' charges, and gives any maximum of the density on a bond between two like atoms of a non-metal or metalloid to those atoms.", "The remaining notes are on the crystal's structure and ground state.", "Without a U, the gap in r²SCAN+rVV10 of a compound with moments on an open d shell can be several times too narrow.", "r²SCAN+rVV10 can choose the wrong magnetic order, or give one to a crystal that really has none."], "caution": "The crystal's structure or ground state is in some doubt; see the notes after the results.", "structure": {"cell": {"a": 12.604, "b": 7.296, "c": 6.281, "beta": 92.73}, "sites": [["Rb", "4i", 0.3302, 0, 0.2669], ["Li", "2a", 0, 0, 0], ["Ru", "2c", 0, 0, 0.5], ["Br", "4i", 0.1641, 0, 0.749], ["Br", "8j", 0.0804, 0.2454, 0.2755]], "relaxed_in": "r²SCAN+rVV10", "starting_structure": "a calculated one, made by putting other elements into a structure from the Materials Project or the Crystallography Open Database and relaxing it with the learned potential PET-OMat"}, "values": {"mean_charges_e": {"Rb": 0.87, "Li": 0.9, "Ru": 0.92, "Br": -0.59}, "mean_basin_volumes_Å3": {"Rb": 28.9, "Li": 3.6, "Ru": 14.7, "Br": 35.4}}, "ground_state": {"method": "r²SCAN+rVV10", "program": "our DFT code", "energy_above_hull_meV_per_atom": 1, "magnetic_order": "antiferromagnetic", "kind_of_order_is_decided_in_this_method": false}, "notes_on_the_results": {"notes": ["The remaining notes are on the crystal's structure and ground state.", "The crystal's relaxation began in space group P-3m1 with 10 atoms in the primitive cell, and didn't keep that symmetry.", "The magnetic order is undecided, since the lowest states are too close to rank with confidence.", "The ground state leaves out spin–orbit coupling, which is strong on Ru, and can change or remove the moments, and with them the order and any gap."]}, "run_times": {"this_property": ["Our DFT code, r²SCAN+rVV10 single point with Bader charges (20 atoms, 108 k-points, spin-polarised): 75 s on 16 vCPUs (Intel Xeon)."]}}